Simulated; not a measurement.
{"what": "The passage of one F atom through graphene with a single C vacancy whose 3 rim atoms are replaced by N.", "series": ["Non-metal atoms through graphene with a single C vacancy whose 3 rim atoms are replaced by N (the atom changes)", "F atoms through openings in graphene (the opening changes)"], "method": "Plane-wave PAW DFT in VASP 6.6.1, with Gaussian smearing of 0.05 eV, and a correction of the energy for the cell's dipole. Structures, and every value that names no other method, are from r²SCAN+rVV10 on a shifted 2×2 k-mesh, at its own lattice constant. Structures, paths and vibrations are on quicker settings (450 eV, coarser grids and softer datasets), and the values under energies are single points at 500 eV. At each minimum and top the next lower total moment was tried too. So was the next higher, if the free guest and the empty sheet have that much, if moments were opposed, or if the gap for turning a spin was under 1.2 eV. Where a low-lying state had two or more unpaired electrons on separate atoms, one start with those opposed was tried as well. The values of HSE06+D3(BJ), rev-vdW-DF2, RPBE+D3(0) are single points at those structures, from r²SCAN+rVV10's lowest spin state and any of another total within 0.4 eV, and not their own minima or saddles. D3 is added by the library dftd3, with no three-body term. Each value under energies includes the change that r²SCAN+rVV10 gave on a shifted 4×4 k-mesh. The periodic cell is neutral, with one guest, and the sheet free-standing, with no substrate or field. Spin is collinear, with no spin–orbit coupling. Energies are static, with no zero-point or thermal terms, except where they say so.", "search": "The learned potential PET-MAD-S 1.6 proposed the structures: it dropped the atom on up to ten spots of each face (or of one, where they're alike) and put it at 16 random places in the sheet, all within 2.3 Å of the defect's middle, and relaxed 3 ways through, of which 1 had its minima relaxed in DFT. The minima and tops given here were then relaxed in r²SCAN+rVV10, with every atom free and the cell fixed, by our own optimiser. A hop's images were roughly relaxed across it, each with a spring to its proposed place, and its saddle was then converged with no spring. A saddle's order was tested only in the guest's own vibrations. The atom was also dropped into the widest channel in r²SCAN+rVV10 itself, and straight over the potential's best landing if that lay within the sheet and no other drop had reached it. The path is the lowest over all those hops, which may be joined through copies by symmetry. Hops that looked far lower than the highest weren't climbed. No path was tried on which the atom stays behind in place of one of the sheet's, or carries one away, so a lower route may exist.", "lab_check": "This kind missed its only measured barrier: r²SCAN+rVV10 gives 4.2 eV for H through flat graphene, four times the 1.0 eV that one lab infers for it (Sun et al., arXiv:1912.09220), perhaps of another process. H's binding to graphene is within 3% of a value inferred from its lifetime on graphite, and Si's bond in graphene's vacancy within 4% of its imaged length. Six of seven observed sites or moments are right. The exception is H on h-BN, which is seen on B in a thin film, and here rests unbonded. Nothing is checked for the chalcogenides, or for a barrier at a defect.", "known_errors": "The search can miss a lower path or minimum. Two random cases that were searched again, harder and from another seed, gave the same within 1 meV, which is too few to say how often. The cell's size is still untested for atoms. The other functionals are at the main one's lattice constant, so part of their spread is strain. In graphene and h-BN, RPBE gains about 0.8 eV for each Å by which the sheet's bonds lengthen in all, which can be most of a low barrier, and rev-vdW-DF2 a third of that. ", "definitions": "A minimum counts if the guest has pulled none of the sheet's atoms from its place and lies within 3.1 Å of the defect's axis, or else only where no other was found. A landing is the lowest such one that an atom dropped from that side relaxed into, which can lie within the sheet, or any lower one on the paths at over 0.5 Å from the middle on that side, if the way from there has the same top. A barrier is the path's top over that landing, so it leaves out the energy to get away again afterwards. The binding energy is the free atom's and the empty sheet's, less that of the deepest minimum that counts, which needn't lie on the path. A height is over the sheet's middle plane, as that lies about the atom. ", "empty_sheet": {"cell": "N3C68", "lattice_constant_A": 2.456, "faces_are_alike": true, "widest_straight_channel_radius_to_the_nuclei_A": 1.49, "buckling_A": 0.38, "cell_moment_muB": {"r²SCAN+rVV10": 1.0, "HSE06+D3(BJ)": 1.0, "rev-vdW-DF2": 0.72, "RPBE+D3(0)": 0.89}, "about": "It was relaxed from the lowest form that an earlier search, in our DFT code, had found from starts near the plain cut. One whose atoms have hopped to other sites could be lower.", "largest_move_as_the_opening_relaxed_A": 0.22}, "free_atom_moment_muB": {"r²SCAN+rVV10": 1.0, "HSE06+D3(BJ)": 1.0, "rev-vdW-DF2": 1.0, "RPBE+D3(0)": 1.0}, "outcome": "In r²SCAN+rVV10 the top lies 1.4 eV over the free atom, so a landed atom leaves the sheet more easily than it passes, unless leaving has as high a barrier, which wasn't calculated.", "energies": {"barrier_from_above_eV": {"r²SCAN+rVV10": 3.93, "HSE06+D3(BJ)": 3.96, "rev-vdW-DF2": 3.86, "RPBE+D3(0)": 4.07}, "binding_energy_eV": {"r²SCAN+rVV10": 2.51, "HSE06+D3(BJ)": 2.41, "rev-vdW-DF2": 2.83, "RPBE+D3(0)": 2.48}, "top_over_the_free_atom_eV": {"r²SCAN+rVV10": 1.42, "HSE06+D3(BJ)": 1.57, "rev-vdW-DF2": 1.03, "RPBE+D3(0)": 1.59}, "top_over_the_deepest_minimum_eV": {"r²SCAN+rVV10": 3.93, "HSE06+D3(BJ)": 3.97, "rev-vdW-DF2": 3.86, "RPBE+D3(0)": 4.07}, "deepest_minimum_over_half_a_molecule_of_F₂_eV": {"r²SCAN+rVV10": -1.67, "HSE06+D3(BJ)": -1.65, "rev-vdW-DF2": -1.66, "RPBE+D3(0)": -1.51}, "top_over_half_a_molecule_of_F₂_eV": {"r²SCAN+rVV10": 2.27, "HSE06+D3(BJ)": 2.32, "rev-vdW-DF2": 2.21, "RPBE+D3(0)": 2.56}, "deepest_minimum_over_an_adatom_on_the_perfect_sheet_eV": {"r²SCAN+rVV10": -1.0, "HSE06+D3(BJ)": -1.17, "rev-vdW-DF2": -0.94, "RPBE+D3(0)": -0.95}, "top_over_an_adatom_on_the_perfect_sheet_eV": {"r²SCAN+rVV10": 2.94, "HSE06+D3(BJ)": 2.81, "rev-vdW-DF2": 2.92, "RPBE+D3(0)": 3.12}}, "agreement": {"barrier_from_above": "The 4 functionals span 0.21 eV (5% of r²SCAN+rVV10's value), and agree on the sign.", "binding_energy": "The 4 functionals span 0.42 eV (17% of r²SCAN+rVV10's value), and agree on the sign.", "top_over_the_free_atom": "The 4 functionals span 0.56 eV (39% of r²SCAN+rVV10's value), and agree on the sign."}, "the_guest's_vibrations_per_cm": {"about": "Harmonic, and negative where imaginary. The sheet is held still, so the top's lowest, which is taken as the one along the path, can be real. Those under about 100, or 200 for H, are within the noise.", "at_the_landing_from_above": [232, 245, 555], "at_the_top": [-232, 354, 853]}, "what_zero_point_energy_would_add_to_the_barrier_eV": 0.01, "rates": {"about": "Passages a second of an atom at the upper landing, by harmonic transition-state theory with no tunnelling: the prefactor times exp(−barrier/kT). The prefactor has only the guest's own vibrations and zero-point energy, with the sheet held still and soft or imaginary modes taken as at least 50 cm⁻¹, so it's rough, by a factor of ten or more. It leaves out getting away on the far side, and the atom's leaving, pairing or etching the sheet by easier ways.", "at_25_C": {"log10_of_the_prefactor_per_s": 12.3, "log10_of_the_rate_per_s": {"r²SCAN+rVV10": -54.1, "HSE06+D3(BJ)": -54.6, "rev-vdW-DF2": -52.9, "RPBE+D3(0)": -56.5}, "spread_in_decades": 3.5}, "at_400_C": {"log10_of_the_prefactor_per_s": 12.5, "log10_of_the_rate_per_s": {"r²SCAN+rVV10": -17.0, "HSE06+D3(BJ)": -17.2, "rev-vdW-DF2": -16.4, "RPBE+D3(0)": -18.0}, "spread_in_decades": 1.6}}, "landing_from_above": {"height_A": 1.72, "nearest_neighbours_A": {"C": [1.47]}, "moment_in_the_guest's_paw_sphere_muB": 0.0, "guest_bader_charge_e": -0.6, "largest_move_of_a_sheet_atom_A": 0.67, "cell_moment_muB": 0}, "deepest_minimum": {"height_A": -1.72, "nearest_neighbours_A": {"C": [1.47]}, "moment_in_the_guest's_paw_sphere_muB": 0.0, "guest_bader_charge_e": -0.6, "largest_move_of_a_sheet_atom_A": 0.58, "cell_moment_muB": 0}, "top_of_the_path": {"height_A": 0.24, "nearest_neighbours_A": {"N": [1.33]}, "moment_in_the_guest's_paw_sphere_muB": 0.0, "guest_bader_charge_e": -0.31, "largest_move_of_a_sheet_atom_A": 0.86, "cell_moment_muB": 0, "energy_of_deforming_the_sheet_alone_eV": 2.02}, "path": {"about": "From above to below, in r²SCAN+rVV10 on the quicker settings and the coarser mesh. Energies count from the landing from above, and the images' include the smearing's entropy. Images are only roughly relaxed, on springs, and can lie a few per cent over a saddle. Of two humps in a hop that mirror each other only one was climbed.", "steps": [{"minimum_eV": 0.0, "height_A": 1.72, "nearest_neighbours_A": {"C": [1.47]}}, {"hop": "not climbed, as it looked far lower than the highest"}, {"minimum_eV": 0.87, "height_A": 1.46, "nearest_neighbours_A": {"N": [1.44]}}, {"hop": "climbed", "top_eV": 3.94, "images_height_A": [1.46, 1.09, 0.7, 0.24, -0.22, -0.73, -1.17, -1.46], "images_eV": [0.87, 1.31, 2.94, 3.94, 3.48, 2.21, 1.16, 0.86], "images_cell_moment_muB": [0.0, 0.0, 0.0, 0.0, 0.0, 0.0, 0.0, 0.0]}, {"minimum_eV": 0.86, "height_A": -1.46, "nearest_neighbours_A": {"N": [1.44]}}, {"hop": "not climbed, as it looked far lower than the highest"}, {"minimum_eV": 0.0, "height_A": -1.72, "nearest_neighbours_A": {"C": [1.47]}}], "crosses_this_far_from_the_axis_A": 0.4}, "structures": {"about": "Cartesian positions in Å, from r²SCAN+rVV10, of the guest and then of 24 of the sheet's atoms about its way.", "cell": [[14.737, 0.0, 0.0], [-7.368, 12.762, 0.0], [0.0, 0.0, 14.0]], "empty": ["N 1.29 -0.75 -0.04", "C -1.17 2.14 -0.06", "N -0.01 1.50 -0.18", "C -1.22 3.56 -0.01", "C 1.27 -2.08 0.02", "C 2.48 -2.84 0.02", "C 2.44 -0.06 -0.06", "C 3.70 -0.72 -0.03", "C 1.16 2.13 -0.11", "C 2.41 1.39 -0.10", "C 0.00 4.27 -0.02", "C 1.22 3.56 -0.04", "C 3.70 -2.14 0.00", "C 3.64 2.10 -0.06", "C -3.69 -0.72 0.02", "C -3.69 -2.13 0.02", "C -2.47 -2.83 0.03", "C -2.44 -0.05 0.08", "N -1.30 -0.74 0.20", "C -3.65 2.11 0.01", "C -2.41 1.39 0.01", "C 0.00 -4.21 0.05", "C -1.26 -2.08 0.10", "C 0.00 -2.78 0.07"], "landing_from_above": ["F 2.43 1.41 2.04", "N 1.30 -0.76 0.23", "C -1.18 2.15 0.04", "N 0.00 1.51 0.23", "C -1.23 3.56 -0.01", "C 1.27 -2.10 0.04", "C 2.47 -2.84 -0.01", "C 2.43 -0.10 0.24", "C 3.69 -0.73 0.09", "C 1.13 2.15 0.23", "C 2.41 1.39 0.58", "C 0.00 4.27 0.01", "C 1.22 3.56 0.09", "C 3.70 -2.14 0.01", "C 3.68 2.12 0.20", "C -3.69 -0.72 -0.05", "C -3.70 -2.13 -0.05", "C -2.47 -2.84 -0.05", "C -2.43 -0.06 -0.10", "N -1.29 -0.74 -0.19", "C -3.64 2.11 -0.06", "C -2.41 1.40 -0.05", "C 0.00 -4.21 -0.06", "C -1.27 -2.08 -0.10", "C 0.00 -2.78 -0.05"], "deepest_minimum": ["F -2.43 1.40 -2.04", "N 1.29 -0.74 0.19", "C -1.13 2.15 -0.23", "N 0.01 1.51 -0.22", "C -1.22 3.56 -0.09", "C 1.27 -2.08 0.10", "C 2.47 -2.84 0.05", "C 2.43 -0.06 0.10", "C 3.69 -0.72 0.05", "C 1.18 2.15 -0.04", "C 2.41 1.39 0.05", "C 0.00 4.27 -0.01", "C 1.23 3.56 0.01", "C 3.70 -2.13 0.05", "C 3.64 2.11 0.06", "C -3.69 -0.73 -0.09", "C -3.70 -2.14 -0.01", "C -2.47 -2.84 0.01", "C -2.43 -0.10 -0.23", "N -1.30 -0.76 -0.22", "C -3.68 2.12 -0.20", "C -2.41 1.39 -0.57", "C 0.00 -4.21 0.06", "C -1.27 -2.10 -0.04", "C 0.00 -2.78 0.05"], "top_of_the_path": ["F 0.00 0.52 0.54", "N 1.46 -0.87 0.79", "C -1.25 2.23 0.01", "N 0.00 1.75 0.01", "C -1.25 3.61 -0.17", "C 1.31 -2.16 0.52", "C 2.48 -2.87 0.15", "C 2.46 -0.10 0.40", "C 3.71 -0.73 0.12", "C 1.25 2.23 0.02", "C 2.41 1.39 0.21", "C 0.00 4.30 -0.25", "C 1.25 3.61 -0.17", "C 3.70 -2.15 0.05", "C 3.65 2.11 0.06", "C -3.70 -0.73 0.12", "C -3.70 -2.15 0.05", "C -2.48 -2.87 0.15", "C -2.47 -0.10 0.40", "N -1.46 -0.87 0.80", "C -3.65 2.11 0.06", "C -2.41 1.39 0.21", "C 0.00 -4.23 0.24", "C -1.31 -2.16 0.52", "C 0.00 -2.83 0.52"]}, "run_times": ["r²SCAN+rVV10 relaxations of the perfect sheet's unit in VASP, at eight lattice constants (2 atoms): 292 s on 8 vCPUs (AMD EPYC).", "r²SCAN+rVV10 relaxation in VASP, with any trials of other spin states, 8 runs (71 to 72 atoms): 1,064 to 16,483 s each on 16 vCPUs (AMD EPYC, Intel Xeon).", "a search for resting places and paths, by the learned potential PET-MAD-S 1.6 (72 atoms): 1,359 s on 8 vCPUs (AMD EPYC).", "r²SCAN+rVV10 relaxation of one image across its path, in VASP, 6 runs (72 atoms): 1,066 to 3,843 s each on 16 vCPUs (AMD EPYC).", "r²SCAN+rVV10 search for a saddle in VASP, with the guest's vibrations and any trials of other spin states there (72 atoms): 3,694 s on 16 vCPUs (AMD EPYC).", "single points in VASP, with any trials of other spin states, by r²SCAN+rVV10, rev-vdW-DF2, RPBE+D3(0), 4 runs (71 to 72 atoms): 4,513 to 7,989 s each on 16 vCPUs (AMD EPYC, Intel Xeon).", "single points in VASP, with any trials of other spin states, by r²SCAN+rVV10, HSE06+D3(BJ), 4 runs (71 to 72 atoms): 2,440 to 2,711 s each on 32 vCPUs (AMD EPYC, Intel Xeon).", "single points in VASP, with any trials of other spin states, by r²SCAN+rVV10 (71 atoms): 1,409 s on 16 vCPUs (AMD EPYC).", "the guest's vibrations by finite differences, in r²SCAN+rVV10, in VASP (72 atoms): 865 s on 16 vCPUs (AMD EPYC).", "single points in VASP, with any trials of other spin states, by r²SCAN+rVV10, rev-vdW-DF2, RPBE+D3(0), 2 runs (1 to 2 atoms): 195 to 366 s each on 8 vCPUs (AMD EPYC).", "single points in VASP, with any trials of other spin states, by r²SCAN+rVV10, HSE06+D3(BJ), 2 runs (1 to 2 atoms): 161 to 342 s each on 8 vCPUs (AMD EPYC).", "single points in VASP, with any trials of other spin states, by r²SCAN+rVV10 (1 atoms): 207 s on 8 vCPUs (AMD EPYC).", "r²SCAN+rVV10 relaxation in VASP, with any trials of other spin states (2 atoms): 161 s on 8 vCPUs (Intel Xeon)."]}